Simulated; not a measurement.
{"material": "amorphous Hf₀.₉Si₀.₁O₂ on 4H-SiC", "family": "amorphous insulators on GaN and silicon carbide", "design": {"channel": "4H-SiC", "host": "Hf", "guest": "Si", "share": 0.1, "nitrogen": 0}, "what": "one periodic stack of amorphous Hf₀.₉Si₀.₁O₂ and 4H-SiC(0001), with two interfaces", "formula": "Hf28C120H24O74Si123", "method": "Quenched from the melt with the learned potential PET-MAD, and partly relaxed in r²SCAN with the channel's inner planes held. The barriers use this stack's line-up, HSE06 edges for the channel, and dielectric-dependent PBE0 edges for the vibrating glass. The channel is two mirrored halves, whose backs are capped with hydrogen and face each other across a gap.", "check_against_measurements": {"summary": "Barriers for holes were compared with 18 photoemission values from three groups, mostly of simple oxides on GaN. A change of insulator within one group's values was 0.63 eV off, against 1.03 eV for predicting no change, but among the metal oxides alone it was hardly better than predicting no change. Barriers for electrons failed the same check (1.6 eV off, no better than no change), and oxynitrides, the interface's own dipole and the other properties are unchecked.", "properties": {"barrier for holes": {"bar": "missed, with an error in a change of 0.63 eV, where 0.5 was allowed and predicting no change gives 1.03", "least_change_taken_as_resolved": "0.65 eV"}}, "failed": {"barrier for electrons": "an error in a change of 1.63 eV, against a bar of 0.50 and 1.60 for predicting no change"}}, "known_limit": "Against 12 measured cases on GaN and SiC, ten of this method's conduction edges were within about 0.8 eV, as often high as low. MgO's was about 3 eV too low, and that of an oxide of Al and Ti 1.5 eV too high. So a change in the barrier for electrons between insulators was no better than predicting none.", "caveats": ["By our own rule, a cell is partly crystallised if its cations' strongest Bragg peak is over half a perfect crystal's. Glassy ones have 0.15 to 0.4 of it, and some lie between.", "The hybrid's gaps of these glasses can miss those of real films by about 2 eV either way. Silica's is 9.9 eV against a measured 8.9 (Afanas'ev and Stesmans, 2000), and MgO's barriers on GaN are 2.3 eV for holes and 0.1 for electrons, against a measured 1.2 and 2.8 (Supardan and colleagues, 2019)."], "against_photoemission": "This very pair wasn't compared. In the check's HfO₂ on 4H-SiC, the insulator's conduction edge over the channel's valence edge is 0.23 eV above one group's measured value, and the barrier for holes is 0.57 eV above one group's measured value. This design may miss by another amount.", "quench_ps": 14.1, "partly_crystallised": false, "strongest_bragg_peak_of_the_cations": 0.317, "barriers_ev": {"electrons": 1.07, "holes": 2.272}, "r2scan_gap_at_one_k_point_ev": 2.965, "largest_force_left_ev_angstrom": 0.036, "structure_from_learned_potential": {"lattice_angstrom": [[9.228, 5.328, 0.0], [-9.228, 5.328, 0.0], [0.0, 0.0, 43.536]], "sites_fractional": [["Si", 0.0005, 0.497, 0.6295], ["Si", 0.1654, 0.836, 0.6301], ["Si", 0.999, 0.9999, 0.6303], ["Si", 0.1678, 0.3329, 0.6301], ["Si", 0.3326, 0.6703, 0.6302], ["Si", 0.3343, 0.1682, 0.6295], ["Si", 0.5025, 0.5012, 0.6291], ["Si", 0.6626, 0.8321, 0.6306], ["Si", 0.4996, 0.0003, 0.6312], ["Si", 0.6662, 0.3356, 0.6294], ["Si", 0.8351, 0.6692, 0.6275], ["Si", 0.8359, 0.168, 0.6306], ["C", 0.1651, 0.6678, 0.6157], ["C", 0.3336, 0.0002, 0.6159], ["C", 0.1663, 0.1662, 0.6154], ["C", 0.335, 0.5025, 0.6166], ["C", 0.4987, 0.8347, 0.6152], ["C", 0.5003, 0.3344, 0.6144], ["C", 0.6671, 0.6685, 0.6147], ["C", 0.8315, 0.999, 0.6162], ["C", 0.6667, 0.1679, 0.6169], ["C", 0.8346, 0.5001, 0.6151], ["C", 0.0008, 0.8351, 0.6149], ["C", 0.0013, 0.333, 0.6147], ["Si", 0.1664, 0.667, 0.572], ["Si", 0.3334, 0.9997, 0.5721], ["Si", 0.1663, 0.1665, 0.572], ["Si", 0.3337, 0.5006, 0.5722], ["Si", 0.4997, 0.8337, 0.5719], ["Si", 0.5, 0.3335, 0.5714], ["Si", 0.6664, 0.6672, 0.5715], ["Si", 0.8329, 0.9998, 0.5723], ["Si", 0.6665, 0.1667, 0.5724], ["Si", 0.8335, 0.4996, 0.5715], ["Si", 0.0003, 0.8339, 0.5715], ["Si", 0.0002, 0.3331, 0.5717], ["C", 0.1667, 0.5, 0.5573], ["C", 0.3333, 0.8333, 0.5573], ["C", 0.1667, 1.0, 0.5573], ["C", 0.3333, 0.3333, 0.5573], ["C", 0.5, 0.6667, 0.5573], ["C", 0.5, 0.1667, 0.5573], ["C", 0.6667, 0.5, 0.5573], ["C", 0.8333, 0.8333, 0.5573], ["C", 0.6667, 1.0, 0.5573], ["C", 0.8333, 0.3333, 0.5573], ["C", 0.0, 0.6667, 0.5573], ["C", 0.0, 0.1667, 0.5573], ["Si", 0.1667, 0.5, 0.5138], ["Si", 0.3333, 0.8333, 0.5138], ["Si", 0.1667, 1.0, 0.5138], ["Si", 0.3333, 0.3333, 0.5138], ["Si", 0.5, 0.6667, 0.5138], ["Si", 0.5, 0.1667, 0.5138], ["Si", 0.6667, 0.5, 0.5138], ["Si", 0.8333, 0.8333, 0.5138], ["Si", 0.6667, 1.0, 0.5138], ["Si", 0.8333, 0.3333, 0.5138], ["Si", 0.0, 0.6667, 0.5138], ["Si", 0.0, 0.1667, 0.5138], ["C", 0.1667, 0.6667, 0.4993], ["C", 0.3333, 0.0, 0.4993], ["C", 0.1667, 0.1667, 0.4993], ["C", 0.3333, 0.5, 0.4993], ["C", 0.5, 0.8333, 0.4993], ["C", 0.5, 0.3333, 0.4993], ["C", 0.6667, 0.6667, 0.4993], ["C", 0.8333, 0.0, 0.4993], ["C", 0.6667, 0.1667, 0.4993], ["C", 0.8333, 0.5, 0.4993], ["C", 0.0, 0.8333, 0.4993], ["C", 0.0, 0.3333, 0.4993], ["Si", 0.1667, 0.6667, 0.4559], ["Si", 0.3333, 0.0, 0.4559], ["Si", 0.1667, 0.1667, 0.4559], ["Si", 0.3333, 0.5, 0.4559], ["Si", 0.5, 0.8333, 0.4559], ["Si", 0.5, 0.3333, 0.4559], ["Si", 0.6667, 0.6667, 0.4559], ["Si", 0.8333, 0.0, 0.4559], ["Si", 0.6667, 0.1667, 0.4559], ["Si", 0.8333, 0.5, 0.4559], ["Si", 0.0, 0.8333, 0.4559], ["Si", 0.0, 0.3333, 0.4559], ["C", 1.0, 0.5, 0.4416], ["C", 0.1667, 0.8333, 0.4416], ["C", 0.0, 0.0, 0.4416], ["C", 0.1667, 0.3333, 0.4416], ["C", 0.3333, 0.6667, 0.4416], ["C", 0.3333, 0.1667, 0.4416], ["C", 0.5, 0.5, 0.4416], ["C", 0.6667, 0.8333, 0.4416], ["C", 0.5, 1.0, 0.4416], ["C", 0.6667, 0.3333, 0.4416], ["C", 0.8333, 0.6667, 0.4416], ["C", 0.8333, 0.1667, 0.4416], ["Si", 1.0, 0.5, 0.3981], ["Si", 0.1667, 0.8333, 0.3981], ["Si", 0.0, 0.0, 0.3981], ["Si", 0.1667, 0.3333, 0.3981], ["Si", 0.3333, 0.6667, 0.3981], ["Si", 0.3333, 0.1667, 0.3981], ["Si", 0.5, 0.5, 0.3981], ["Si", 0.6667, 0.8333, 0.3981], ["Si", 0.5, 1.0, 0.3981], ["Si", 0.6667, 0.3333, 0.3981], ["Si", 0.8333, 0.6667, 0.3981], ["Si", 0.8333, 0.1667, 0.3981], ["C", 0.1667, 0.6667, 0.3836], ["C", 0.3333, 0.0, 0.3836], ["C", 0.1667, 0.1667, 0.3836], ["C", 0.3333, 0.5, 0.3836], ["C", 0.5, 0.8333, 0.3836], ["C", 0.5, 0.3333, 0.3836], ["C", 0.6667, 0.6667, 0.3836], ["C", 0.8333, 0.0, 0.3836], ["C", 0.6667, 0.1667, 0.3836], ["C", 0.8333, 0.5, 0.3836], ["C", 0.0, 0.8333, 0.3836], ["C", 0.0, 0.3333, 0.3836], ["H", 0.1667, 0.6667, 0.3591], ["H", 0.3333, 0.0, 0.3591], ["H", 0.1667, 0.1667, 0.3591], ["H", 0.3333, 0.5, 0.3591], ["H", 0.5, 0.8333, 0.3591], ["H", 0.5, 0.3333, 0.3591], ["H", 0.6667, 0.6667, 0.3591], ["H", 0.8333, 0.0, 0.3591], ["H", 0.6667, 0.1667, 0.3591], ["H", 0.8333, 0.5, 0.3591], ["H", 0.0, 0.8333, 0.3591], ["H", 0.0, 0.3333, 0.3591], ["Si", 0.0011, 0.5031, 0.0007], ["Si", 0.1645, 0.8349, 0.9993], ["Si", 0.9992, 0.0059, 0.999], ["Si", 0.1658, 0.3373, 0.001], ["Si", 0.331, 0.6715, 0.0017], ["Si", 0.3326, 0.1697, 1.0], ["Si", 0.4986, 0.5011, 0.0007], ["Si", 0.6559, 0.8324, 0.9954], ["Si", 0.4989, 0.0066, 0.001], ["Si", 0.6637, 0.3353, 0.0008], ["Si", 0.8322, 0.6679, 0.9991], ["Si", 0.8309, 0.1698, 1.0], ["C", 0.1641, 0.67, 0.0153], ["C", 0.3301, 0.0018, 0.0144], ["C", 0.1666, 0.1704, 0.0144], ["C", 0.3327, 0.5037, 0.0149], ["C", 0.499, 0.8382, 0.0139], ["C", 0.4982, 0.3347, 0.0152], ["C", 0.6655, 0.6715, 0.0125], ["C", 0.8269, 0.9986, 0.0121], ["C", 0.6658, 0.1703, 0.0152], ["C", 0.8323, 0.5015, 0.0142], ["C", 0.9985, 0.8367, 0.0132], ["C", 0.9984, 0.3351, 0.0147], ["Si", 0.1661, 0.6675, 0.0582], ["Si", 0.3325, 0.0001, 0.0578], ["Si", 0.1668, 0.1672, 0.0578], ["Si", 0.3332, 0.5003, 0.058], ["Si", 0.5009, 0.8344, 0.0576], ["Si", 0.4996, 0.3333, 0.0581], ["Si", 0.6668, 0.6686, 0.0569], ["Si", 0.8313, 0.9987, 0.0567], ["Si", 0.6666, 0.1674, 0.0581], ["Si", 0.8331, 0.5002, 0.0577], ["Si", 0.9998, 0.834, 0.0572], ["Si", 0.9996, 0.3335, 0.058], ["C", 0.1667, 0.5, 0.0722], ["C", 0.3333, 0.8333, 0.0722], ["C", 0.1667, 1.0, 0.0722], ["C", 0.3333, 0.3333, 0.0722], ["C", 0.5, 0.6667, 0.0722], ["C", 0.5, 0.1667, 0.0722], ["C", 0.6667, 0.5, 0.0722], ["C", 0.8333, 0.8333, 0.0722], ["C", 0.6667, 1.0, 0.0722], ["C", 0.8333, 0.3333, 0.0722], ["C", 0.0, 0.6667, 0.0722], ["C", 0.0, 0.1667, 0.0722], ["Si", 0.1667, 0.5, 0.1157], ["Si", 0.3333, 0.8333, 0.1157], ["Si", 0.1667, 1.0, 0.1157], ["Si", 0.3333, 0.3333, 0.1157], ["Si", 0.5, 0.6667, 0.1157], ["Si", 0.5, 0.1667, 0.1157], ["Si", 0.6667, 0.5, 0.1157], ["Si", 0.8333, 0.8333, 0.1157], ["Si", 0.6667, 1.0, 0.1157], ["Si", 0.8333, 0.3333, 0.1157], ["Si", 0.0, 0.6667, 0.1157], ["Si", 0.0, 0.1667, 0.1157], ["C", 0.1667, 0.6667, 0.1302], ["C", 0.3333, 0.0, 0.1302], ["C", 0.1667, 0.1667, 0.1302], ["C", 0.3333, 0.5, 0.1302], ["C", 0.5, 0.8333, 0.1302], ["C", 0.5, 0.3333, 0.1302], ["C", 0.6667, 0.6667, 0.1302], ["C", 0.8333, 0.0, 0.1302], ["C", 0.6667, 0.1667, 0.1302], ["C", 0.8333, 0.5, 0.1302], ["C", 0.0, 0.8333, 0.1302], ["C", 0.0, 0.3333, 0.1302], ["Si", 0.1667, 0.6667, 0.1735], ["Si", 0.3333, 0.0, 0.1735], ["Si", 0.1667, 0.1667, 0.1735], ["Si", 0.3333, 0.5, 0.1735], ["Si", 0.5, 0.8333, 0.1735], ["Si", 0.5, 0.3333, 0.1735], ["Si", 0.6667, 0.6667, 0.1735], ["Si", 0.8333, 0.0, 0.1735], ["Si", 0.6667, 0.1667, 0.1735], ["Si", 0.8333, 0.5, 0.1735], ["Si", 0.0, 0.8333, 0.1735], ["Si", 0.0, 0.3333, 0.1735], ["C", 1.0, 0.5, 0.1878], ["C", 0.1667, 0.8333, 0.1878], ["C", 0.0, 0.0, 0.1878], ["C", 0.1667, 0.3333, 0.1878], ["C", 0.3333, 0.6667, 0.1878], ["C", 0.3333, 0.1667, 0.1878], ["C", 0.5, 0.5, 0.1878], ["C", 0.6667, 0.8333, 0.1878], ["C", 0.5, 1.0, 0.1878], ["C", 0.6667, 0.3333, 0.1878], ["C", 0.8333, 0.6667, 0.1878], ["C", 0.8333, 0.1667, 0.1878], ["Si", 1.0, 0.5, 0.2313], ["Si", 0.1667, 0.8333, 0.2313], ["Si", 0.0, 0.0, 0.2313], ["Si", 0.1667, 0.3333, 0.2313], ["Si", 0.3333, 0.6667, 0.2313], ["Si", 0.3333, 0.1667, 0.2313], ["Si", 0.5, 0.5, 0.2313], ["Si", 0.6667, 0.8333, 0.2313], ["Si", 0.5, 1.0, 0.2313], ["Si", 0.6667, 0.3333, 0.2313], ["Si", 0.8333, 0.6667, 0.2313], ["Si", 0.8333, 0.1667, 0.2313], ["C", 0.1667, 0.6667, 0.2458], ["C", 0.3333, 0.0, 0.2458], ["C", 0.1667, 0.1667, 0.2458], ["C", 0.3333, 0.5, 0.2458], ["C", 0.5, 0.8333, 0.2458], ["C", 0.5, 0.3333, 0.2458], ["C", 0.6667, 0.6667, 0.2458], ["C", 0.8333, 0.0, 0.2458], ["C", 0.6667, 0.1667, 0.2458], ["C", 0.8333, 0.5, 0.2458], ["C", 0.0, 0.8333, 0.2458], ["C", 0.0, 0.3333, 0.2458], ["H", 0.1667, 0.6667, 0.2704], ["H", 0.3333, 0.0, 0.2704], ["H", 0.1667, 0.1667, 0.2704], ["H", 0.3333, 0.5, 0.2704], ["H", 0.5, 0.8333, 0.2704], ["H", 0.5, 0.3333, 0.2704], ["H", 0.6667, 0.6667, 0.2704], ["H", 0.8333, 0.0, 0.2704], ["H", 0.6667, 0.1667, 0.2704], ["H", 0.8333, 0.5, 0.2704], ["H", 0.0, 0.8333, 0.2704], ["H", 0.0, 0.3333, 0.2704], ["O", 0.9372, 0.2069, 0.8491], ["O", 0.8067, 0.4008, 0.9119], ["O", 0.403, 0.3072, 0.8608], ["Hf", 0.5084, 0.8494, 0.6963], ["O", 0.4194, 0.6892, 0.7859], ["O", 0.5139, 0.9247, 0.9112], ["Hf", 0.2625, 0.904, 0.8018], ["O", 0.3824, 0.0792, 0.836], ["O", 0.6316, 0.9817, 0.8443], ["Hf", 0.3256, 0.9859, 0.9325], ["O", 0.2602, 0.8866, 0.8899], ["Hf", 0.4251, 0.2335, 0.7085], ["O", 0.3671, 0.3429, 0.7342], ["O", 0.0875, 0.5758, 0.9058], ["Hf", 0.8322, 0.0368, 0.7508], ["O", 0.8654, 0.8706, 0.8496], ["O", 0.6667, 0.3623, 0.6676], ["O", 0.1659, 0.3313, 0.6674], ["O", 0.7268, 0.1186, 0.783], ["Hf", 0.4386, 0.5185, 0.8013], ["O", 0.2347, 0.4155, 0.7778], ["O", 0.6392, 0.8202, 0.668], ["O", 0.0196, 0.5146, 0.9626], ["O", 0.5001, 0.1726, 0.9122], ["O", 0.8798, 0.8693, 0.7345], ["O", 0.5423, 0.6055, 0.8438], ["Hf", 0.7333, 0.6561, 0.8673], ["O", 0.84, 0.6547, 0.962], ["Hf", 0.0661, 0.3366, 0.815], ["O", 0.0168, 0.1456, 0.7887], ["O", 0.2558, 0.4439, 0.8396], ["O", 0.677, 0.8178, 0.8961], ["O", 0.7997, 0.4819, 0.7728], ["O", 0.529, 0.5035, 0.6671], ["O", 0.6812, 0.5144, 0.716], ["O", 0.3521, 0.2819, 0.8018], ["Hf", 0.7823, 0.6519, 0.752], ["O", 0.1613, 0.3449, 0.963], ["Hf", 0.7353, 0.2769, 0.7576], ["Hf", 0.947, 0.3694, 0.882], ["O", 0.8204, 0.1768, 0.9627], ["O", 0.8513, 0.1786, 0.6677], ["O", 0.0083, 0.4914, 0.6677], ["O", 0.3239, 0.6726, 0.9646], ["O", 0.0836, 0.8229, 0.8346], ["O", 0.0168, 0.7218, 0.72], ["O", 0.9764, 0.0399, 0.8963], ["Si", 0.3193, 0.1931, 0.8343], ["O", 0.5018, 0.995, 0.6692], ["O", 0.3187, 0.7451, 0.725], ["Hf", 0.078, 0.9215, 0.8763], ["O", 0.1479, 0.705, 0.7846], ["O", 0.6532, 0.3293, 0.9625], ["O", 0.3216, 0.3431, 0.9155], ["Hf", 0.2005, 0.522, 0.9348], ["O", 0.3267, 0.6858, 0.6681], ["Hf", 0.0103, 0.2962, 0.6972], ["Hf", 0.1419, 0.6643, 0.6956], ["O", 0.5939, 0.5145, 0.8989], ["O", 0.8444, 0.2253, 0.7298], ["O", 0.5604, 0.2077, 0.7342], ["O", 0.7938, 0.5536, 0.8407], ["O", 0.8233, 0.6576, 0.6657], ["O", 0.6379, 0.92, 0.7324], ["O", 0.3674, 0.827, 0.8323], ["Hf", 0.1151, 0.1718, 0.9286], ["O", 0.4044, 0.6367, 0.9105], ["O", 0.4421, 0.968, 0.7795], ["O", 0.1986, 0.0517, 0.9124], ["O", 0.0056, 0.4358, 0.7847], ["O", 0.1719, 0.8367, 0.9611], ["Hf", 0.5679, 0.9071, 0.7991], ["O", 0.9987, 0.988, 0.6676], ["O", 0.6228, 0.8205, 0.9567], ["O", 0.1449, 0.0922, 0.8421], ["Hf", 0.0489, 0.9173, 0.7049], ["O", 0.1534, 0.8332, 0.6684], ["Hf", 0.5052, 0.3613, 0.9319], ["Hf", 0.8062, 0.014, 0.8712], ["O", 0.0411, 0.1586, 0.7272], ["O", 0.7676, 0.9042, 0.7905], ["Hf", 0.9328, 0.5991, 0.9294], ["Hf", 0.4448, 0.9633, 0.865], ["Si", 0.6808, 0.5167, 0.6797], ["O", 0.5005, 0.4903, 0.9637], ["O", 0.3384, 0.1704, 0.9618], ["Hf", 0.3858, 0.4723, 0.8761], ["O", 0.604, 0.5839, 0.7749], ["O", 0.9112, 0.7453, 0.789], ["O", 0.9233, 0.7309, 0.8963], ["O", 0.1035, 0.4858, 0.7226], ["Hf", 0.9472, 0.5842, 0.8092], ["Hf", 0.6778, 0.1791, 0.9334], ["Hf", 0.2046, 0.2009, 0.7597], ["O", 0.235, 0.066, 0.7247], ["Hf", 0.2176, 0.5901, 0.7612], ["O", 0.0033, 0.4729, 0.8419], ["Hf", 0.9704, 0.9379, 0.8075], ["Si", 0.5527, 0.7949, 0.9212], ["O", 0.1663, 0.0125, 0.7836], ["O", 0.5023, 0.0259, 0.9633], ["O", 0.0116, 0.0312, 0.9623], ["O", 0.7793, 0.1602, 0.8966], ["O", 0.092, 0.3395, 0.905], ["O", 0.3454, 0.1748, 0.6664]]}, "structure_after_r2scan": {"lattice_angstrom": [[9.228, 5.328, 0.0], [-9.228, 5.328, 0.0], [0.0, 0.0, 43.536]], "sites_fractional": [["Si", 0.0004, 0.496, 0.6293], ["Si", 0.1647, 0.8328, 0.6302], ["Si", 0.9996, 0.9981, 0.6303], ["Si", 0.1684, 0.3321, 0.6297], ["Si", 0.3329, 0.6692, 0.6298], ["Si", 0.334, 0.1671, 0.6291], ["Si", 0.5027, 0.5005, 0.629], ["Si", 0.6631, 0.8311, 0.6303], ["Si", 0.4994, 0.9993, 0.6314], ["Si", 0.6655, 0.334, 0.629], ["Si", 0.8339, 0.6671, 0.6276], ["Si", 0.8371, 0.1673, 0.6307], ["C", 0.1654, 0.6664, 0.6155], ["C", 0.3331, 0.9985, 0.6161], ["C", 0.1662, 0.165, 0.6153], ["C", 0.3353, 0.5018, 0.6164], ["C", 0.4992, 0.8344, 0.6153], ["C", 0.4999, 0.3332, 0.6142], ["C", 0.6672, 0.6679, 0.6146], ["C", 0.8322, 0.9982, 0.6163], ["C", 0.6671, 0.1666, 0.6171], ["C", 0.8343, 0.4988, 0.615], ["C", 0.0003, 0.833, 0.6151], ["C", 0.0015, 0.3321, 0.6147], ["Si", 0.1664, 0.6668, 0.5719], ["Si", 0.3333, 0.9992, 0.5722], ["Si", 0.1662, 0.1662, 0.5719], ["Si", 0.3338, 0.5004, 0.5721], ["Si", 0.4997, 0.8337, 0.572], ["Si", 0.4998, 0.3333, 0.5714], ["Si", 0.6666, 0.6672, 0.5715], ["Si", 0.8331, 0.9996, 0.5724], ["Si", 0.6666, 0.1664, 0.5724], ["Si", 0.8335, 0.4994, 0.5716], ["Si", 0.0002, 0.8334, 0.5716], ["Si", 0.0001, 0.3328, 0.5717], ["C", 0.1667, 0.5, 0.5573], ["C", 0.3333, 0.8333, 0.5573], ["C", 0.1667, 1.0, 0.5573], ["C", 0.3333, 0.3333, 0.5573], ["C", 0.5, 0.6667, 0.5573], ["C", 0.5, 0.1667, 0.5573], ["C", 0.6667, 0.5, 0.5573], ["C", 0.8333, 0.8333, 0.5573], ["C", 0.6667, 1.0, 0.5573], ["C", 0.8333, 0.3333, 0.5573], ["C", 0.0, 0.6667, 0.5573], ["C", 0.0, 0.1667, 0.5573], ["Si", 0.1667, 0.5, 0.5138], ["Si", 0.3333, 0.8333, 0.5138], ["Si", 0.1667, 1.0, 0.5138], ["Si", 0.3333, 0.3333, 0.5138], ["Si", 0.5, 0.6667, 0.5138], ["Si", 0.5, 0.1667, 0.5138], ["Si", 0.6667, 0.5, 0.5138], ["Si", 0.8333, 0.8333, 0.5138], ["Si", 0.6667, 1.0, 0.5138], ["Si", 0.8333, 0.3333, 0.5138], ["Si", 0.0, 0.6667, 0.5138], ["Si", 0.0, 0.1667, 0.5138], ["C", 0.1667, 0.6667, 0.4993], ["C", 0.3333, 0.0, 0.4993], ["C", 0.1667, 0.1667, 0.4993], ["C", 0.3333, 0.5, 0.4993], ["C", 0.5, 0.8333, 0.4993], ["C", 0.5, 0.3333, 0.4993], ["C", 0.6667, 0.6667, 0.4993], ["C", 0.8333, 0.0, 0.4993], ["C", 0.6667, 0.1667, 0.4993], ["C", 0.8333, 0.5, 0.4993], ["C", 0.0, 0.8333, 0.4993], ["C", 0.0, 0.3333, 0.4993], ["Si", 0.1667, 0.6667, 0.4559], ["Si", 0.3333, 0.0, 0.4559], ["Si", 0.1667, 0.1667, 0.4559], ["Si", 0.3333, 0.5, 0.4559], ["Si", 0.5, 0.8333, 0.4559], ["Si", 0.5, 0.3333, 0.4559], ["Si", 0.6667, 0.6667, 0.4559], ["Si", 0.8333, 0.0, 0.4559], ["Si", 0.6667, 0.1667, 0.4559], ["Si", 0.8333, 0.5, 0.4559], ["Si", 0.0, 0.8333, 0.4559], ["Si", 0.0, 0.3333, 0.4559], ["C", 1.0, 0.5, 0.4416], ["C", 0.1667, 0.8333, 0.4416], ["C", 0.0, 0.0, 0.4416], ["C", 0.1667, 0.3333, 0.4416], ["C", 0.3333, 0.6667, 0.4416], ["C", 0.3333, 0.1667, 0.4416], ["C", 0.5, 0.5, 0.4416], ["C", 0.6667, 0.8333, 0.4416], ["C", 0.5, 1.0, 0.4416], ["C", 0.6667, 0.3333, 0.4416], ["C", 0.8333, 0.6667, 0.4416], ["C", 0.8333, 0.1667, 0.4416], ["Si", 1.0, 0.5, 0.3981], ["Si", 0.1667, 0.8333, 0.3981], ["Si", 0.0, 0.0, 0.3981], ["Si", 0.1667, 0.3333, 0.3981], ["Si", 0.3333, 0.6667, 0.3981], ["Si", 0.3333, 0.1667, 0.3981], ["Si", 0.5, 0.5, 0.3981], ["Si", 0.6667, 0.8333, 0.3981], ["Si", 0.5, 1.0, 0.3981], ["Si", 0.6667, 0.3333, 0.3981], ["Si", 0.8333, 0.6667, 0.3981], ["Si", 0.8333, 0.1667, 0.3981], ["C", 0.1667, 0.6667, 0.3836], ["C", 0.3333, 0.0, 0.3836], ["C", 0.1667, 0.1667, 0.3836], ["C", 0.3333, 0.5, 0.3836], ["C", 0.5, 0.8333, 0.3836], ["C", 0.5, 0.3333, 0.3836], ["C", 0.6667, 0.6667, 0.3836], ["C", 0.8333, 0.0, 0.3836], ["C", 0.6667, 0.1667, 0.3836], ["C", 0.8333, 0.5, 0.3836], ["C", 0.0, 0.8333, 0.3836], ["C", 0.0, 0.3333, 0.3836], ["H", 0.1667, 0.6667, 0.3591], ["H", 0.3333, 0.0, 0.3591], ["H", 0.1667, 0.1667, 0.3591], ["H", 0.3333, 0.5, 0.3591], ["H", 0.5, 0.8333, 0.3591], ["H", 0.5, 0.3333, 0.3591], ["H", 0.6667, 0.6667, 0.3591], ["H", 0.8333, 0.0, 0.3591], ["H", 0.6667, 0.1667, 0.3591], ["H", 0.8333, 0.5, 0.3591], ["H", 0.0, 0.8333, 0.3591], ["H", 0.0, 0.3333, 0.3591], ["Si", 0.003, 0.5001, 0.0007], ["Si", 0.1658, 0.8321, 0.9992], ["Si", 0.9999, 0.0023, 0.9989], ["Si", 0.1672, 0.3337, 0.001], ["Si", 0.332, 0.6681, 0.0012], ["Si", 0.3334, 0.1667, 0.9999], ["Si", 0.4998, 0.4981, 0.0002], ["Si", 0.6576, 0.8288, 0.9956], ["Si", 0.5006, 0.0035, 0.0009], ["Si", 0.6654, 0.3326, 0.0008], ["Si", 0.8342, 0.6648, 0.9987], ["Si", 0.8322, 0.1667, 0.0], ["C", 0.1657, 0.6676, 0.0151], ["C", 0.3317, 0.9994, 0.0141], ["C", 0.1673, 0.1672, 0.0144], ["C", 0.3341, 0.501, 0.0146], ["C", 0.4999, 0.835, 0.0137], ["C", 0.4994, 0.3322, 0.0149], ["C", 0.667, 0.6682, 0.0123], ["C", 0.8283, 0.9959, 0.0121], ["C", 0.6671, 0.1678, 0.0151], ["C", 0.834, 0.4989, 0.014], ["C", 0.9995, 0.8339, 0.013], ["C", 0.9999, 0.3324, 0.0146], ["Si", 0.1663, 0.667, 0.0581], ["Si", 0.3327, 0.9997, 0.0577], ["Si", 0.167, 0.1667, 0.0577], ["Si", 0.3335, 0.4999, 0.0579], ["Si", 0.5007, 0.8338, 0.0575], ["Si", 0.4996, 0.3328, 0.058], ["Si", 0.6671, 0.6679, 0.0568], ["Si", 0.8314, 0.9981, 0.0567], ["Si", 0.6667, 0.1669, 0.0581], ["Si", 0.8335, 0.4997, 0.0576], ["Si", 0.9999, 0.8334, 0.0571], ["Si", 0.9998, 0.333, 0.0579], ["C", 0.1667, 0.5, 0.0722], ["C", 0.3333, 0.8333, 0.0722], ["C", 0.1667, 1.0, 0.0722], ["C", 0.3333, 0.3333, 0.0722], ["C", 0.5, 0.6667, 0.0722], ["C", 0.5, 0.1667, 0.0722], ["C", 0.6667, 0.5, 0.0722], ["C", 0.8333, 0.8333, 0.0722], ["C", 0.6667, 1.0, 0.0722], ["C", 0.8333, 0.3333, 0.0722], ["C", 0.0, 0.6667, 0.0722], ["C", 0.0, 0.1667, 0.0722], ["Si", 0.1667, 0.5, 0.1157], ["Si", 0.3333, 0.8333, 0.1157], ["Si", 0.1667, 1.0, 0.1157], ["Si", 0.3333, 0.3333, 0.1157], ["Si", 0.5, 0.6667, 0.1157], ["Si", 0.5, 0.1667, 0.1157], ["Si", 0.6667, 0.5, 0.1157], ["Si", 0.8333, 0.8333, 0.1157], ["Si", 0.6667, 1.0, 0.1157], ["Si", 0.8333, 0.3333, 0.1157], ["Si", 0.0, 0.6667, 0.1157], ["Si", 0.0, 0.1667, 0.1157], ["C", 0.1667, 0.6667, 0.1302], ["C", 0.3333, 0.0, 0.1302], ["C", 0.1667, 0.1667, 0.1302], ["C", 0.3333, 0.5, 0.1302], ["C", 0.5, 0.8333, 0.1302], ["C", 0.5, 0.3333, 0.1302], ["C", 0.6667, 0.6667, 0.1302], ["C", 0.8333, 0.0, 0.1302], ["C", 0.6667, 0.1667, 0.1302], ["C", 0.8333, 0.5, 0.1302], ["C", 0.0, 0.8333, 0.1302], ["C", 0.0, 0.3333, 0.1302], ["Si", 0.1667, 0.6667, 0.1735], ["Si", 0.3333, 0.0, 0.1735], ["Si", 0.1667, 0.1667, 0.1735], ["Si", 0.3333, 0.5, 0.1735], ["Si", 0.5, 0.8333, 0.1735], ["Si", 0.5, 0.3333, 0.1735], ["Si", 0.6667, 0.6667, 0.1735], ["Si", 0.8333, 0.0, 0.1735], ["Si", 0.6667, 0.1667, 0.1735], ["Si", 0.8333, 0.5, 0.1735], ["Si", 0.0, 0.8333, 0.1735], ["Si", 0.0, 0.3333, 0.1735], ["C", 1.0, 0.5, 0.1878], ["C", 0.1667, 0.8333, 0.1878], ["C", 0.0, 0.0, 0.1878], ["C", 0.1667, 0.3333, 0.1878], ["C", 0.3333, 0.6667, 0.1878], ["C", 0.3333, 0.1667, 0.1878], ["C", 0.5, 0.5, 0.1878], ["C", 0.6667, 0.8333, 0.1878], ["C", 0.5, 1.0, 0.1878], ["C", 0.6667, 0.3333, 0.1878], ["C", 0.8333, 0.6667, 0.1878], ["C", 0.8333, 0.1667, 0.1878], ["Si", 1.0, 0.5, 0.2313], ["Si", 0.1667, 0.8333, 0.2313], ["Si", 0.0, 0.0, 0.2313], ["Si", 0.1667, 0.3333, 0.2313], ["Si", 0.3333, 0.6667, 0.2313], ["Si", 0.3333, 0.1667, 0.2313], ["Si", 0.5, 0.5, 0.2313], ["Si", 0.6667, 0.8333, 0.2313], ["Si", 0.5, 1.0, 0.2313], ["Si", 0.6667, 0.3333, 0.2313], ["Si", 0.8333, 0.6667, 0.2313], ["Si", 0.8333, 0.1667, 0.2313], ["C", 0.1667, 0.6667, 0.2458], ["C", 0.3333, 0.0, 0.2458], ["C", 0.1667, 0.1667, 0.2458], ["C", 0.3333, 0.5, 0.2458], ["C", 0.5, 0.8333, 0.2458], ["C", 0.5, 0.3333, 0.2458], ["C", 0.6667, 0.6667, 0.2458], ["C", 0.8333, 0.0, 0.2458], ["C", 0.6667, 0.1667, 0.2458], ["C", 0.8333, 0.5, 0.2458], ["C", 0.0, 0.8333, 0.2458], ["C", 0.0, 0.3333, 0.2458], ["H", 0.1667, 0.6667, 0.2704], ["H", 0.3333, 0.0, 0.2704], ["H", 0.1667, 0.1667, 0.2704], ["H", 0.3333, 0.5, 0.2704], ["H", 0.5, 0.8333, 0.2704], ["H", 0.5, 0.3333, 0.2704], ["H", 0.6667, 0.6667, 0.2704], ["H", 0.8333, 0.0, 0.2704], ["H", 0.6667, 0.1667, 0.2704], ["H", 0.8333, 0.5, 0.2704], ["H", 0.0, 0.8333, 0.2704], ["H", 0.0, 0.3333, 0.2704], ["O", 0.9422, 0.194, 0.8492], ["O", 0.8113, 0.3932, 0.912], ["O", 0.4168, 0.3006, 0.8598], ["Hf", 0.5099, 0.8459, 0.6962], ["O", 0.427, 0.6719, 0.7858], ["O", 0.5125, 0.911, 0.9114], ["Hf", 0.2692, 0.888, 0.8021], ["O", 0.3931, 0.0668, 0.8361], ["O", 0.6355, 0.9663, 0.8445], ["Hf", 0.3306, 0.9782, 0.9325], ["O", 0.2632, 0.8773, 0.8898], ["Hf", 0.4284, 0.2033, 0.7074], ["O", 0.3782, 0.3168, 0.7335], ["O", 0.0915, 0.5655, 0.9054], ["Hf", 0.8369, 0.0188, 0.7509], ["O", 0.8727, 0.8609, 0.8497], ["O", 0.6628, 0.357, 0.6673], ["O", 0.1686, 0.3303, 0.667], ["O", 0.7337, 0.1009, 0.7838], ["Hf", 0.4484, 0.5024, 0.8007], ["O", 0.2455, 0.3982, 0.7763], ["O", 0.64, 0.82, 0.6677], ["O", 0.0227, 0.5077, 0.9625], ["O", 0.5037, 0.166, 0.9127], ["O", 0.882, 0.8536, 0.7345], ["O", 0.5529, 0.5961, 0.8428], ["Hf", 0.7425, 0.6452, 0.8668], ["O", 0.8437, 0.6492, 0.9615], ["Hf", 0.0741, 0.3195, 0.8151], ["O", 0.0251, 0.1291, 0.7886], ["O", 0.2643, 0.4283, 0.8387], ["O", 0.6812, 0.8092, 0.8966], ["O", 0.8095, 0.4646, 0.7725], ["O", 0.5303, 0.5047, 0.6668], ["O", 0.6826, 0.5051, 0.7159], ["O", 0.3626, 0.2658, 0.8012], ["Hf", 0.7935, 0.6368, 0.7515], ["O", 0.1665, 0.3379, 0.963], ["Hf", 0.739, 0.2562, 0.7582], ["Hf", 0.9503, 0.359, 0.8821], ["O", 0.8233, 0.1728, 0.9627], ["O", 0.8548, 0.1763, 0.6679], ["O", 0.0091, 0.4905, 0.6672], ["O", 0.325, 0.6663, 0.964], ["O", 0.0906, 0.8137, 0.8343], ["O", 0.0132, 0.705, 0.72], ["O", 0.9832, 0.0311, 0.8963], ["Si", 0.3309, 0.1814, 0.8343], ["O", 0.499, 0.9937, 0.6699], ["O", 0.323, 0.7313, 0.7253], ["Hf", 0.0849, 0.913, 0.8766], ["O", 0.156, 0.6903, 0.7842], ["O", 0.6564, 0.326, 0.9624], ["O", 0.3254, 0.3357, 0.9143], ["Hf", 0.2046, 0.5125, 0.9346], ["O", 0.3283, 0.6849, 0.6678], ["Hf", 0.0156, 0.2801, 0.6977], ["Hf", 0.1432, 0.652, 0.6958], ["O", 0.6007, 0.5053, 0.8983], ["O", 0.8537, 0.2107, 0.7311], ["O", 0.5711, 0.1844, 0.7327], ["O", 0.8032, 0.5419, 0.8405], ["O", 0.821, 0.6531, 0.6659], ["O", 0.6439, 0.9089, 0.7318], ["O", 0.3683, 0.8077, 0.8331], ["Hf", 0.1207, 0.1632, 0.9289], ["O", 0.4098, 0.6264, 0.9103], ["O", 0.4512, 0.953, 0.7804], ["O", 0.2051, 0.0449, 0.9122], ["O", 0.0195, 0.4221, 0.7845], ["O", 0.174, 0.8322, 0.961], ["Hf", 0.5752, 0.8896, 0.7999], ["O", 0.0016, 0.9858, 0.6677], ["O", 0.625, 0.8135, 0.9569], ["O", 0.1565, 0.0824, 0.842], ["Hf", 0.0483, 0.9025, 0.7037], ["O", 0.1506, 0.8236, 0.6687], ["Hf", 0.5076, 0.3545, 0.9322], ["Hf", 0.8118, 0.0039, 0.8719], ["O", 0.0486, 0.1404, 0.7266], ["O", 0.7731, 0.8863, 0.7906], ["Hf", 0.9384, 0.592, 0.9298], ["Hf", 0.4478, 0.9462, 0.8652], ["Si", 0.6776, 0.511, 0.6798], ["O", 0.5011, 0.4854, 0.9632], ["O", 0.3385, 0.1663, 0.9614], ["Hf", 0.3963, 0.4638, 0.8753], ["O", 0.6136, 0.5668, 0.7746], ["O", 0.921, 0.7302, 0.7886], ["O", 0.9297, 0.7213, 0.8959], ["O", 0.1089, 0.4724, 0.7219], ["Hf", 0.9558, 0.5684, 0.8087], ["Hf", 0.683, 0.1759, 0.9335], ["Hf", 0.2131, 0.1835, 0.7594], ["O", 0.2385, 0.0393, 0.7237], ["Hf", 0.2258, 0.5739, 0.761], ["O", 0.0107, 0.4582, 0.8413], ["Hf", 0.9784, 0.9215, 0.8076], ["Si", 0.5559, 0.7849, 0.9215], ["O", 0.1741, 0.9959, 0.7831], ["O", 0.5059, 0.0224, 0.9631], ["O", 0.0121, 0.023, 0.962], ["O", 0.7811, 0.1501, 0.8963], ["O", 0.0895, 0.3261, 0.9058], ["O", 0.3443, 0.1726, 0.666]]}, "definitions": "The barrier for holes is the channel's valence edge less the insulator's, and that for electrons is the insulator's conduction edge less the channel's. By our own rule, the glass's valence edge passes over one filled level for every 20 anions, which in oxides usually puts it 0.2 to 0.7 eV under the highest, and with nitrogen can put it further. Its conduction edge passes over up to as many empty levels that are spread over fewer than ten atoms.", "run_times": ["r²SCAN and HSE06 on the channel's crystal (8 atoms): 8 s on 16 vCPUs (Intel Xeon).", "melt, quench and vibrations of the glass with PET-MAD, 6 runs (99 atoms): 1,576 to 2,757 s each on 4 vCPUs (AMD EPYC).", "r²SCAN relaxation of the glass in the DFT code, 6 runs (99 atoms): 158 to 299 s each on 16 vCPUs (AMD EPYC, Intel Xeon).", "levels of the glass in the DFT code, once with HSE06 and twice with dielectric-dependent PBE0, 6 runs (99 atoms): 419 to 753 s each on 16 vCPUs (AMD EPYC, Intel Xeon).", "melt and quench of the insulator on the channel with PET-MAD, 10 runs (273 atoms): 605 to 1,688 s each on 16 vCPUs (AMD EPYC, Intel Xeon).", "r²SCAN relaxation of the stack in the DFT code, 10 runs (369 atoms): 255 to 599 s each on 16 vCPUs (Intel Xeon)."]}